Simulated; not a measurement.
{"formula": "La5PtSe4", "space_group": "I4/mmm", "property": "electric field gradients and quadrupole couplings", "method": {"name": "r²SCAN+rVV10", "program": "dft", "known_error": "In our tests on 74 crystals, 83 quadrupole couplings of various elements lay typically 10% from the measured ones, and within 25% four times in five, though small ones can be far off."}, "notes": ["Spin–orbit coupling is left out, which can move the gradients at and beside Pt. In our tests it moved some heavy elements' by next to nothing, and Bi's in Bi₂Se₃ by over half."], "caution": "Some of these results are doubtful; see the notes after them.", "structure": {"cell": {"a": 4.299, "c": 30.331}, "sites": [["La", "2a", 0, 0, 0], ["La", "4e", 0, 0, 0.2018], ["La", "4e", 0, 0, 0.4025], ["Pt", "2b", 0, 0, 0.5], ["Se", "4e", 0, 0, 0.1012], ["Se", "4e", 0, 0, 0.3023]], "relaxed_in": "r²SCAN+rVV10", "starting_structure": "a calculated one from the Alexandria database"}, "values": {"sites": null}, "ground_state": {"method": "r²SCAN+rVV10", "program": "dft", "energy_above_hull_meV_per_atom": 26, "magnetic_order": "none"}, "notes_on_the_results": {"notes": ["The gradients are for atoms at rest. Vzz is the tensor's principal value of largest size, in 10²¹ V/m², and η its asymmetry. C_Q is the size of eQVzz/h, for ¹³⁹La, which has spin 7/2 and Q = +206 mb (Stone, IAEA, INDC(NDS)-0833, 2021). A site's number counts its element's sites in the structure's order. None is given as a value, since a gradient at La didn't settle.", "At La1, Vzz = +2.60 along c (towards a neighbouring Se) and η = 0, so ¹³⁹La has C_Q = 12.9 MHz and its highest NQR line at 2.77 MHz.", "At La2, Vzz = −0.70 along c (towards a neighbouring Se) and η = 0, so ¹³⁹La has C_Q = 3.47 MHz and its highest NQR line at 0.744 MHz. A coarser mesh of k-points changes it by 11%.", "The gradient at La3 didn't settle, since its Vzz of about +0.10 changes by 0.05 on a coarser mesh of k-points.", "Vzz at other sites: Pt +13.7, Se1 −1.39, Se2 +0.36. Vzz at Pt is unsure, since it's what is left of large parts that cancel, on which our codes have disagreed.", "At another element's site that isn't called unsure, a coarser mesh of k-points may change the gradient by up to a quarter, or by 0.04 × 10²¹ V/m² where it is small."]}, "run_times": {"this_property": ["r²SCAN+rVV10 single point with electric field gradients, 2 runs (10 atoms): 16 s (675 k-points) and 30 s (1,600 k-points) on 16 vCPUs (AMD EPYC)."]}}